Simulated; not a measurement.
{"formula": "Hf3MnCo2", "space_group": "P4/mmm", "property": "relaxed structure and formation energy", "method": {"name": "r²SCAN", "program": "our DFT code", "known_error": "On magnetic metals in our tests, it missed measured formation enthalpies by 0.08 eV per atom and volumes by 2% on average. Its competing phases and elements may have used any of our builds. Put on one zero, their energies agreed within 0.13 meV per atom in nine of ten, but about one magnetic run in fifty ended in another state."}, "notes": ["A learned potential took the relaxation's first steps, and DFT finished it. No distortion of lower symmetry was looked for, except any that an order of spins or orbitals brings, so the crystal may be unstable against one.", "The values with spin–orbit coupling rest on a further run, with no atom moved and the spins started along c. All the others leave it out. In our tests on six compounds, our DFT code and VASP differed by 0.01 eV per atom on average in the coupling's effect on the formation energy.", "The hull is built from a list of measured and predicted phases of these elements, in the same method. Most of those were relaxed by a learned potential and then loosely by DFT, which in a few left the potential's cell as it was.", "In our tests the cohesive energies of 22 transition metals missed by 0.4 eV per atom on average, and a compound carries its elements' errors in proportion.", "The states at the Fermi level are averaged over about 0.1 eV.", "A label such as Hf1 counts that element's sites, in the structure's order.", "The formation energy is relative to hcp Hf, antiferromagnetic δ-Mn (lower in r²SCAN than its usual form) and ferromagnetic fcc Co (lower in r²SCAN than its usual form).", "Our list of phases has no other structure of this formula, so none was compared.", "r²SCAN puts the magnetic metals Cr, Fe and Co too low in energy beside many of their compounds, so one that has been made can seem unstable, most of all where that element is among its competing phases. In our tests, the formation energies of CoSb, Co₂P, Zr₂Co, HfCo₂, FeGe, FeSi and Cr₃Si lay about 0.1 to 0.2 eV per atom above measured ones, but those of Pt's alloys with Cr or Fe (CrPt₃, FePt, FePt₃ and Fe₃Pt) lay about as far below.", "r²SCAN can give a metal moments that are too large, or that the real one lacks, and can choose the wrong order."], "structure": {"cell": {"a": 3.151, "c": 9.498}, "sites": [["Hf", "1a", 0, 0, 0], ["Hf", "2g", 0, 0, 0.3378], ["Mn", "1d", 0.5, 0.5, 0.5], ["Co", "2h", 0.5, 0.5, 0.1652]], "relaxed_in": "r²SCAN", "before_relaxation": {"source": "a calculated one from the Alexandria database", "space_group": "P4/mmm", "cell": {"a": 3.166, "c": 9.338}, "sites": [["Hf", "1a", 0, 0, 0], ["Hf", "2g", 0, 0, 0.3357], ["Mn", "1d", 0.5, 0.5, 0.5], ["Co", "2h", 0.5, 0.5, 0.1615]]}}, "values": {"formation_energy_eV_per_atom": -0.276, "energy_above_hull_meV_per_atom": 47, "cohesive_energy_eV_per_atom": 5.57, "band_gap_eV": 0.0, "states_at_fermi_level_per_eV_per_atom": 0.5, "unenhanced_sommerfeld_coefficient_mJ_per_K2_per_mol_of_atoms": 1.18, "density_g_per_cm3": 12.47, "volume_Å3_per_atom": 15.72, "magnetic_order": "ferrimagnetic", "kind_of_order_is_decided_in_this_method": true, "net_moment_μB_per_formula_unit": 1.33, "formation_energy_with_spin_orbit_eV_per_atom": -0.287, "band_gap_with_spin_orbit_eV": 0.0, "states_at_fermi_level_with_spin_orbit_per_eV_per_atom": 0.52, "dimensions_of_bonding": 3, "is_polar": false, "nearest_neighbours_Å": {"Hf–Mn": 2.71, "Hf–Co": 2.73}, "neighbours": {"Hf1": "8 Co at 2.73 Å and 6 Hf (4 at 3.15 and 2 at 3.21 Å)", "Hf2": "4 Mn at 2.71 Å, 4 Co at 2.77 Å and 6 Hf (1 at 3.08, 4 at 3.15 and 1 at 3.21 Å)", "Mn": "8 Hf at 2.71 Å, 4 Mn at 3.15 Å and 2 Co at 3.18 Å", "Co": "8 Hf (4 at 2.73 and 4 at 2.77 Å), 5 Co (1 at 3.14 and 4 at 3.15 Å) and 1 Mn at 3.18 Å"}, "lowest_mixture_of_other_formulas": [{"formula": "HfCo", "space_group": "Pm-3m", "share_of_atoms": 0.667, "formation_energy_eV_per_atom": -0.412, "structure_is_from": "the Materials Project"}, {"formula": "HfMn2", "space_group": "P6_3/mmc", "share_of_atoms": 0.25, "formation_energy_eV_per_atom": -0.192, "structure_is_from": "the Materials Project"}, {"formula": "Hf", "share_of_atoms": 0.083}], "energy_above_that_mixture_meV_per_atom": 47}, "notes_on_the_results": {"notes": ["The relaxed crystal is itself among the listed phases, one from Alexandria."]}, "run_times": {"relaxation_and_ground_state": ["The learned potential PET-OMat, first guess at the structure, which DFT may not use (6 atoms): 8 s on 4 vCPUs (AMD EPYC).", "Our DFT code, r²SCAN single point, 17 runs: from 8 s (6 atoms, 486 k-points, light settings) to 53 s (12 atoms, 242 k-points, spin-polarised, light settings) on 4 vCPUs (AMD EPYC), summing to 7.0 min.", "Our DFT code, r²SCAN single point, 6 runs (spin-polarised): from 17 s (12 atoms, 256 k-points, light settings) to 79 s (24 atoms, 242 k-points) on 16 vCPUs (AMD EPYC), summing to 4.2 min.", "Our DFT code, r²SCAN relaxation, 7 runs (spin-polarised): from 15 s (6 atoms, 384 k-points, 6 steps) to 2.4 min (24 atoms, 242 k-points, 6 steps) on 16 vCPUs (AMD EPYC), summing to 6.1 min.", "Our DFT code, r²SCAN single point, 3 runs (spin-polarised, light settings): from 38 s (6 atoms, 392 k-points) to 6.0 min (12 atoms, 196 k-points) on 4 vCPUs (AMD EPYC), summing to 11 min.", "Our DFT code, r²SCAN single point with band energies (6 atoms, 968 k-points, bands at 234 k-points, spin-polarised): 18 s on 16 vCPUs (AMD EPYC).", "Our DFT code, r²SCAN single point with density of states (6 atoms, 243 k-points, 1,944-point k-mesh for the density of states, spin-polarised): 19 s on 4 vCPUs (AMD EPYC).", "Our DFT code, r²SCAN+SOC single point with density of states (6 atoms, 243 k-points, 1,944-point k-mesh for the density of states): 25 s on 16 vCPUs (AMD EPYC).", "Together these used 4.2 vCPU-hours."]}}